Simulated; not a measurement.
{"formula": "LuNiSi3", "space_group": "Cmmm", "property": "electric field gradients and quadrupole couplings", "method": {"name": "r²SCAN", "program": "our DFT code", "known_error": "In our tests on 74 crystals, 83 quadrupole couplings of various elements lay typically 10% from the measured ones, and within 25% four times in five, though small ones can be far off."}, "notes": ["The gradients are for atoms at rest. Vzz is the tensor's principal value of largest size. A coupling is the size of eQVzz/h, for the isotope's tabulated quadrupole moment Q (Stone, IAEA, INDC(NDS)-0833, 2021). A site's number counts its element's sites in the structure's order.", "Spin–orbit coupling is left out, which can move the gradients at and beside Lu. In our tests it moved some heavy elements' by next to nothing, and Bi's in Bi₂Se₃ by over half.", "The gradient at Ni is less sure than the known error says. In our repeats of gradients over 0.3 × 10²¹ V/m² that passed our other checks, our DFT code's and VASP's sizes differed by over a quarter at 17 of 48 sites of Ni and 12 of 44 of Ir, against 4% of all others."], "caution": "Some of these results are doubtful; see the notes after them.", "values": {"sites": {"Lu": {"Vzz_1e21_V_per_m2": 4.97, "asymmetry": 0.35, "Vzz_axis": "along b", "isotope": "175Lu", "quadrupole_coupling_size_MHz": 420, "highest_NQR_line_MHz": 88.8}, "Ni": {"Vzz_1e21_V_per_m2": -2.01, "asymmetry": 0.08, "isotope": "61Ni", "quadrupole_coupling_size_MHz": 7.86, "highest_NQR_line_MHz": 3.93}, "Si1": {"Vzz_1e21_V_per_m2": 4.54, "asymmetry": 0.52}, "Si2": {"Vzz_1e21_V_per_m2": 4.81, "asymmetry": 0.41}, "Si3": {"Vzz_1e21_V_per_m2": 2.25, "asymmetry": 0.99}}}, "structure": {"cell": {"a": 3.878, "b": 20.747, "c": 3.883}, "sites": [["Lu", "4i", 0, 0.1692, 0], ["Ni", "4j", 0, 0.3888, 0.5], ["Si", "4i", 0, 0.4434, 0], ["Si", "4j", 0, 0.0567, 0.5], ["Si", "4j", 0, 0.2821, 0.5]], "relaxed_in": "r²SCAN", "starting_structure": "a calculated one, made by putting other elements into a structure from the Materials Project or the Crystallography Open Database and relaxing it with the learned potential PET-OMat"}, "ground_state": {"method": "r²SCAN", "program": "our DFT code", "energy_above_hull_meV_per_atom": 0, "magnetic_order": "none"}, "notes_on_the_results": {"notes": ["At Ni, Si1, Si2 and Si3, a coarser mesh of k-points may change the gradient by up to a quarter, or by 0.04 × 10²¹ V/m² where it is small.", "Where the asymmetry is near 1, Vzz's sign and axis say little."]}, "run_times": {"this_property": ["Our DFT code, r²SCAN single point with electric field gradients, 2 runs (10 atoms): 17 s (1,280 k-points) and 33 s (2,700 k-points) on 16 vCPUs (Intel Xeon)."]}}